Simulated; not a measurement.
{"formula": "Ti5P3", "space_group": "P6_3/mcm", "property": "phonon-limited electrical resistivity", "method": {"name": "An attempt at harmonic phonons and their coupling to the electrons by linear response in r²SCAN, without spin–orbit coupling, and then at the Boltzmann equation, whose result our own script scales to the converged plasma energy", "program": "dft", "known_error": "In our tests it gave 0.35 to 1.6 times the measured resistivities of 37 compounds, and typically 0.85 times."}, "notes": ["Spin fluctuations are left out, and if they are strong here they would add to the resistivity."], "caution": "Some of these results are doubtful; see the notes after them.", "values": {"resistivity_300K_microohm_cm": null}, "structure": {"cell": {"a": 7.27, "c": 5.05}, "sites": [["Ti", "4d", "1/3", "2/3", 0], ["Ti", "6g", 0.2583, 0, 0.25], ["P", "6g", 0.6164, 0, 0.25]], "relaxed_in": "r²SCAN", "starting_structure": "a calculated one from the Materials Cloud three-dimensional crystals database, as copied in the data set Massive Atomic Diversity"}, "ground_state": {"method": "r²SCAN", "program": "dft", "energy_above_hull_meV_per_atom": 33, "magnetic_order": "ferromagnetic", "kind_of_order_is_decided_in_this_method": false}, "notes_on_the_results": {"notes": ["No value is given. The ground state has moments, which a run in PBEsol didn't keep, and this calculation is of the crystal without them.", "The run's numbers follow all the same. They may be far off.", "The DFT code relaxed the crystal again in r²SCAN, where its volume is 0.2% smaller. Linear response gave its harmonic phonons and their coupling to the electrons, on a mesh that stands for a supercell 15 Å wide. The electrons' smearing of 0.4 eV, with which the phonons were calculated, can hide a weak charge-density wave. For the sums over the Fermi surface, the phonons and their coupling were interpolated onto a much denser mesh.", "By the Boltzmann equation, phonons give a perfect crystal 208 μΩ cm at 300 K, as the inverse of its mean conductivity. It is 287 in the plane of a and b, and 135 along c.", "Carriers, in r²SCAN: a plasma energy of 2.12 eV, 1.01 states per eV per atom at the Fermi level, and a root mean square speed of 0.16 × 10⁶ m/s. The plasma energy is a root mean square over directions. It is 1.79 in the plane of a and b, and 2.66 along c. The density of states is averaged over much less than 0.1 eV, and a mean over that range differs from it.", "Scattering: λ = 0.86, and λ_tr = 0.83 with each collision counted by how much it turns the current. Half of λ_tr comes from phonons under 20.1 meV. The lifetime, by Drude's formula, is 5.24 fs.", "In μΩ cm, the resistivity is 1207 λ_tr over the square of the plasma energy in eV, times 0.93 for how fully 300 K excites the phonons, and times 1.00 for the rest: the current favours the states that scatter least, and the bands change within kT of the Fermi level. With only the temperature and the phonons' excitation changed, as in Ziman's formula, it rises by 0.381% per K at 300 K, and falls to 26.6 μΩ cm at 77 K, where that formula errs high. Half of the resistivity at 77 K comes from phonons under 16.1 meV.", "The mean free path, weighted by the current, is 0.933 nm. That is so short that a real crystal's resistivity would begin to saturate, below this value. A square wire 8 nm wide along c, the best of three directions at right angles, would have 145 μΩ cm, if its walls scatter every electron diffusely. Wires in other directions may differ: in our two tests on cubic metals, they gave up to 7% more in NiAl, and about twice as much in ReO₃.", "By Drude's formula, the resistivity is scaled from the plasma energy on the Fermi surface's mesh to the converged one. The mean free path isn't scaled, and its change with the mesh isn't given. With an eighth of the points on the mesh for the Fermi surface, the resistivity comes out within 1%, and the wire's differs by 1%. The density of states on the mesh for the Fermi surface is 5% below the converged one, so λ is probably about as much too low. The figure that is given for the states at the Fermi level is the converged one, and not the mesh's. The phonons' own mesh wasn't refined. At q = (0, 0, 0.5) and q = (0.5, 0, 0.5) in the reciprocal axes of the cell that is given, where a distortion would double the primitive cell, the phonons are merely interpolated, so an instability there could be missed.", "The remaining notes are on the crystal's structure and ground state.", "Another structure of this formula, one from the Materials Project in space group Pnma, lies 11 meV per atom below the crystal.", "The magnetic order is undecided, since the lowest states are too close to rank with confidence. DFT often gives a metal weak moments that the real one lacks, so this one's may not be real."]}, "run_times": {"this_property": ["r²SCAN single point, 2 runs (16 atoms): 11 s (80 k-points) and 26 s (490 k-points) on 4 vCPUs (Intel Xeon).", "r²SCAN relaxation (16 atoms, 200 k-points, 5 steps): 5 s on 16 vCPUs (AMD EPYC).", "r²SCAN DFPT electron–phonon coupling with its ground state, Boltzmann resistivity and Eliashberg equations (16 atoms, 96 k-points, 12-point q-mesh, 2,592-point fine k- and q-mesh): 14 min on 60 vCPUs (Intel Xeon).", "Together these used 14 vCPU-hours."]}}